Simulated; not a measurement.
{"material": "rutile TiO₂ with 1 Y for Ti and 1 Sb for Ti in 8 formula units, in the lowest arrangement found, stress-free", "wanted": "its permittivity, soft modes and gap, as a capacitor's dielectric", "series": ["rutile TiO₂ with 1 M for Ti and 1 Sb for Ti in 8 formula units, in the lowest arrangement found, stress-free: M changes", "rutile TiO₂ with 1 Y for Ti in 8 formula units, made neutral, in the lowest arrangement found, stress-free: what makes it neutral changes", "rutile TiO₂ with 1 Y for Ti and 1 M for Ti in 8 formula units, in the lowest arrangement found, stress-free: M changes", "rutile TiO₂ with n times 1 Y for Ti and 1 Sb for Ti, in the lowest arrangement found, stress-free: the share changes"], "method": "Plane-wave PAW DFT in VASP 6.6.1 (a patched build, r10), at 0 K and without spin, in a neutral periodic cell, Ti₆YSbO₁₆. It has a cutoff of 600 eV, mostly the GW potentials, a correction for Pulay stress, and 16 k-points, moved a quarter of a step off Γ. The learned potential PET-MAD relaxed all 4 distinct arrangements of the added and missing atoms. It then searched for distortions from 37 shaken starts, and PBEsol relaxed its lowest 3 minima and went on from the lowest. As the cell repeats, its added Sb and Y atoms form endless sheets of sites under 4.7 Å apart. Each functional relaxed the atoms and the lattice itself, and went on downhill wherever a vibration at Γ was unstable, alone or with a strain, whose stiffness was taken from the learned potential. So only distortions with this cell's period were tried. Force constants are by central differences: along all 69 directions in PBEsol, and along the soft and polar ones (10 in r²SCAN+rVV10 and 14 in the LDA) in the others, with PBEsol's between the rest. Optical permittivities and Born charges are by perturbation theory, which VASP doesn't have for meta-GGAs. So each permittivity that is labelled r²SCAN+rVV10 has that functional's structure and forces, but PBEsol's optical part and Born charges on that structure. For fields of 1 MV/cm, the atoms are relaxed at fixed strain under the field's forces on their zero-field Born charges, with the symmetry that the field leaves. Gaps are on a finer mesh through Γ. A hybrid's is for the r²SCAN+rVV10 structure, as PBEsol's gap there plus the hybrid's change from it on a coarse mesh. The dielectric-dependent hybrid is PBE0 with its share of exact exchange set to 1 over PBEsol's mean optical permittivity there.", "definitions": "Permittivities are relative and at fixed strain, for one domain with classical ions at 0 K, and have no part from moving walls, hopping defects or carriers. a, b and c are the conventional axes of the ideal rutile structure, as this cell deforms them. Where it shears them, values along a, b and c are along the three perpendicular directions that lie nearest to them. A mean is a third of the trace. A numerical range is for every force constant being 0.1 eV/Å² stiffer or softer, and a permittivity is given as over a value where a direction that carries a dipole is too flat to resolve. The permittivity between two fields is the change in electric displacement over the change in field, each applied to the relaxed cell. An axis's soft mode is the lowest transverse vibration that gives at least a tenth of the ions' permittivity along it, or else the one that gives most. Where several give about a tenth, a slight change in the forces can change which that is. A negative frequency is an imaginary one. A polar distortion is one that allows a polarisation which the ions on their ideal sites wouldn't, and may be only a dopant's off-centring. Shifts are from the nearest ideal sites, less the anions' mean shift. Their polarisation has no part from the electrons, and includes that of the atoms that move around a dopant or vacancy, which isn't ferroelectricity. Space groups hold within 0.012 Å, and coordinations are Hoppe's effective ones. A cell's framework is the bonds of the cations on Ti's sites, up to 1.3 times each one's mean length. The cell counts as its phase while it keeps most of the ideal framework's bonds, gains few others, and keeps roughly its shape, so it may be tilted, distorted, or rebuilt around a dopant.", "known_errors": ["Against measurements, where the first method is judged by marks that were set beforehand. In these checks alone, a cell with any polar distortion counts as having a 1/ε of 0, since none of the measured crystals is ferroelectric.", "1/ε of rutile, anatase, SnO₂ and GeO₂ at room temperature, in r²SCAN+rVV10, PBEsol and the LDA: 7 values are off by a mean 27%, 31% and 21%, or with signs −23%, −31% and −19% (mark 20%). That misses.", "1/ε of rutile, titanates and BaZrO₃ under 50 K, in r²SCAN+rVV10, PBEsol and the LDA: 6 values are off by a mean 32%, 49% and 31%, or with signs −27%, −49% and −2.7% (mark 20%). That misses.", "1/ε between undoped oxides or their axes, in r²SCAN+rVV10, PBEsol and the LDA: 20 changes are off by 23%, 24% and 26% of their mean size (mark 50%); the sign is right in 20, 20 and 20 of 20 (mark 80%). That passes. Scored again afterwards, with each polar cell's own permittivity: 20 changes are off by 24%, 26% and 26% of their mean size; the sign is right in 20, 19 and 20 of 20.", "1/ε with doping or alloying, in rutile, perovskites and MgO, where Al in rutile has only a sign, in r²SCAN+rVV10, PBEsol and the LDA: 7 changes are off by 132%, 122% and 136% of their mean size (mark 50%); the sign is right in 8, 5 and 7 of 10 (mark 80%). That misses. Scored again afterwards, with each polar cell's own permittivity: 7 changes are off by 62%, 72% and 63% of their mean size; the sign is right in 8, 6 and 7 of 10.", "SrTiO₃'s permittivity between ±1 MV/cm at room temperature, from a fit that is probably extrapolated, and which of two directions in rutile a field lowers more, in r²SCAN+rVV10, PBEsol and the LDA: 1 value is off by 39%, 54% and 17%, or with signs 39%, 54% and 17% (mark 30%); the sign is right in 1, 1 and 1 of 1 (mark 100%). That misses.", "Undoped oxides' soft modes at room temperature, in r²SCAN+rVV10, PBEsol and the LDA: 11 values are off by a mean 17%, 27% and 15%, or with signs −14%, −27% and −9% (mark 15%). That misses.", "Undoped oxides' lattice constants at room temperature, in r²SCAN+rVV10, PBEsol and the LDA: 12 values are off by a mean 0.2%, 0.3% and 1.2%, or with signs −0.2%, −0.3% and −1.2% (mark 0.5%). That passes.", "Undoped oxides' optical permittivity, which for the first method is PBEsol's on its structure, in r²SCAN+rVV10, PBEsol and the LDA: 7 values are off by a mean 15%, 16% and 15%, or with signs 15%, 16% and 15% (mark 10%). That misses.", "Undoped oxides' gaps, mostly optical ones, in HSE06, the dielectric-dependent hybrid, r²SCAN+rVV10, PBEsol and the LDA: 18 values are off by a mean 8%, 6%, 29%, 42% and 40%, or with signs −2.6%, 3.0%, −29%, −42% and −40% (mark 10%); 11 changes are off by 38%, 20%, 38%, 48% and 43% of their mean size (mark 50%); the sign is right in 10, 11, 10, 9 and 10 of 11 (mark 80%). That passes.", "Undoped rutile TiO₂ is much too soft here. Its permittivity in r²SCAN+rVV10 is about 270 along a and 440 along c, against a measured 90 and 167 at room temperature, and 115 and 251 at 4 K (Samara and Peercy). So it probably turns polar too readily with strain or dopants. In PBEsol even the stress-free crystal distorts, by its vibration at (½, ½, ¼), which the real one doesn't.", "A ferroelectric cell's permittivity is that of one frozen domain. So a dopant or strain that makes it more polar can lower it here, and yet raise it at room temperature, by bringing the Curie point nearer. No such permittivity has a check against measurements.", "A finer k-mesh moved a soft mode's force constant by up to 0.1 eV/Å² in rutile, anatase and SrTiO₃, which is about 3% of a permittivity of 100, and 30% of one of 1,000. Equivalent axes can differ by as much. Four cases were repeated whole on finer meshes, which moved their gaps by under 1%.", "In the first 63 repeats in Quantum ESPRESSO, with other potentials, PBEsol's 1/ε differed by a median 3%. Soft crystals differed more: KTaO₃'s permittivity was about 330 here and 2,500 there, and BaO's 109 and 75.", "A doped cell is one arrangement, and not an average over them. So the arrangement, and the cell's shape, can decide the sign of a change, and of a trend with the share.", "The learned potential slightly favours polar forms. Of the first 135 cells that were searched again from another seed, two ended lower, by 1 and 4 meV per formula unit. "], "doubts": ["Some of these results are doubtful; see the notes after them."], "static_permittivity_along_a_b_c": {"r²SCAN+rVV10": [83.4, 83.4, 147], "PBEsol": [61.7, 61.7, 186], "LDA": [44.7, 44.7, 137]}, "mean_static_permittivity": {"r²SCAN+rVV10": 105, "PBEsol": 103, "LDA": 75.3}, "principal_static_permittivities": {"r²SCAN+rVV10": [25.1, 141, 147], "PBEsol": [23.9, 99.0, 186], "LDA": [30.9, 58.3, 137]}, "optical_permittivity_along_a_b_c": {"PBEsol on the r²SCAN+rVV10 structure": [5.93, 5.93, 6.72], "PBEsol": [5.85, 5.85, 6.68], "LDA": [6.06, 6.06, 6.84]}, "along c (the most polarisable axis in PBEsol)": {"static_permittivity's_numerical_range": {"r²SCAN+rVV10": [132, 167], "PBEsol": [158, 229], "LDA": [125, 151]}, "permittivity_between_fields_of_±1_MV_per_cm": {"r²SCAN+rVV10": 131, "PBEsol": 151, "LDA": 126}, "polarisation_gained_in_each_field_uC_per_cm2": {"r²SCAN+rVV10": [11.5, 11.5], "PBEsol": [13.26, 13.26], "LDA": [11.03, 11.03]}, "energy_stored_in_each_field_J_per_cm3": {"r²SCAN+rVV10": [5.36, 5.36], "PBEsol": [5.99, 5.99], "LDA": [5.28, 5.28]}}, "soft_mode_along_a_b_c_per_cm": {"r²SCAN+rVV10": [17, 17, 69], "PBEsol": [21, 21, 58], "LDA": [214, 214, 76]}, "its_share_of_the_ions'_permittivity": {"r²SCAN+rVV10": [0.54, 0.54, 0.81], "PBEsol": [0.38, 0.38, 0.85], "LDA": [0.2, 0.2, 0.77]}, "the_cell's_lowest_and_highest_optical_vibration_per_cm": {"PBEsol": [21, 806]}, "gap_eV": {"r²SCAN+rVV10": 2.56, "PBEsol": 2.13, "LDA": 2.08, "HSE06": 3.76, "dielectric-dependent hybrid": 3.65}, "dielectric-dependent_hybrid's_share_of_exact_exchange": 0.161, "space_group": {"r²SCAN+rVV10": "C2/m", "PBEsol": "C2/m", "LDA": "C2, with a polar distortion"}, "a_b_c_A": {"r²SCAN+rVV10": [4.677, 4.677, 3.062], "PBEsol": [4.691, 4.691, 3.056], "LDA": [4.627, 4.627, 3.031]}, "angles_deg": {"r²SCAN+rVV10": [89.7, 90.3, 91.6], "PBEsol": [89.6, 90.4, 91.9], "LDA": [89.8, 90.2, 91.1]}, "volume_per_formula_unit_A3": {"r²SCAN+rVV10": 33.48, "PBEsol": 33.6, "LDA": 32.44}, "mean_polar_shift_of_Ti_along_a_b_c_A": {"r²SCAN+rVV10": [0.0, 0.0, 0.0], "PBEsol": [0.0, 0.0, 0.0], "LDA": [-0.003, -0.003, 0.0]}, "polarisation_of_the_ions'_shifts_by_formal_charges_uC_per_cm2": {"r²SCAN+rVV10": 0.0, "PBEsol": 0.0, "LDA": 4.7}, "saddles_that_it_left": {"LDA": ["C2/m, with a vibration of 35i per cm, for a gain of 1.23 meV per formula unit"]}, "what_explains_them_in_r²SCAN+rVV10": {"by_element": {"Ti": {"mean_bond_A": 1.933, "shortest_bond_A": 1.831, "coordination": 5.3, "largest_shift_A": 0.25, "mean_PBEsol_born_charge_along_a_b_c_e": [5.6, 5.6, 6.46]}, "Sb": {"mean_bond_A": 1.997, "shortest_bond_A": 1.976, "coordination": 5.9, "largest_shift_A": 0.0, "mean_PBEsol_born_charge_along_a_b_c_e": [5.42, 5.42, 5.38]}, "Y": {"mean_bond_A": 2.197, "shortest_bond_A": 2.16, "coordination": 6.0, "largest_shift_A": 0.0, "mean_PBEsol_born_charge_along_a_b_c_e": [4.19, 4.19, 5.19]}, "O": {"largest_shift_A": 0.25, "mean_PBEsol_born_charge_along_a_b_c_e": [-2.7, -2.7, -3.08]}}, "framework's_bonds": {"ideal": 48, "lost": 0, "new": 0}, "valence_edge": {"over_the_mean_potential_at_the_oxygen_cores_eV": 122.71, "elements'_shares": {"O": 0.99}}, "conduction_edge": {"over_the_mean_potential_at_the_oxygen_cores_eV": 125.27, "elements'_shares": {"Ti": 0.74, "O": 0.16, "Sb": 0.09}}}, "changes": {"from": "rutile TiO₂, stress-free", "1000 over the mean static permittivity": {"r²SCAN+rVV10": 6.5, "PBEsol": 7.6, "LDA": 9.2, "methods_agree_on_the_sign": "yes"}, "the permittivity between fields of ±1 MV/cm along the most polarisable axis": {"r²SCAN+rVV10": -173.0, "PBEsol": -264.0, "LDA": -146.0, "methods_agree_on_the_sign": "yes"}, "the gap, in eV": {"r²SCAN+rVV10": 0.35, "PBEsol": 0.26, "LDA": 0.24, "HSE06": 0.36, "dielectric-dependent hybrid": 0.65, "methods_agree_on_the_sign": "yes"}}, "r²SCAN+rVV10_structure": {"cell_A": [[4.612, 4.611, 0.0], [4.742, -4.742, -0.026], [-4.66, 0.048, -6.111]], "fractional_positions": {"Ti": "0.3769 0.9134 0.7538; 0.8731 0.3366 0.7462; 0.2606 0.2879 0.5212; 0.9894 0.9621 0.9788; 0.7466 0.7333 0.4932; 0.5034 0.5167 0.0068", "Sb": "0.1250 0.6250 0.2500", "Y": "0.6250 0.1250 0.2500", "O": "0.3787 0.1893 0.7575; 0.3784 0.5721 0.7567; 0.0527 0.7529 0.4965; 0.4438 0.7529 0.4965; 0.1307 0.3252 0.2613; 0.1193 0.9248 0.2387; 0.1973 0.4971 0.0035; 0.8713 0.0607 0.7425; 0.8716 0.6779 0.7433; 0.5639 0.2655 0.5387; 0.9748 0.2655 0.5387; 0.6266 0.4487 0.2531; 0.2752 0.9845 0.9613; 0.6861 0.9845 0.9613; 0.6234 0.8013 0.2469; 0.8062 0.4971 0.0035"}}, "notes_on_the_results": {"doubts": ["The cell has a polar distortion in the LDA but not in r²SCAN+rVV10 and PBEsol, so their static permittivities lie on opposite sides of a polar instability.", "In the LDA the cell is polar, so its permittivity may be a frozen ferroelectric's, and far from that at room temperature."]}, "run_times": ["a search with the learned potential PET-MAD, 3 runs (24 atoms): 69 to 120 s each on 16 vCPUs (AMD EPYC).", "PBEsol relaxation in VASP, 14 runs (24 atoms): 56 to 613 s each on 16 vCPUs (AMD EPYC, Intel Xeon).", "PBEsol forces on displaced atoms in VASP, 10 runs (24 atoms): 728 to 1,575 s each on 16 vCPUs (AMD EPYC, Intel Xeon).", "r²SCAN+rVV10 relaxation in VASP, 3 runs (24 atoms): 525 to 1,160 s each on 16 vCPUs (AMD EPYC).", "PBEsol permittivity and Born charges by perturbation theory in VASP, 3 runs (24 atoms): 1,007 to 1,935 s each on 16 vCPUs (AMD EPYC).", "r²SCAN+rVV10 forces on displaced atoms in VASP, 9 runs (24 atoms): 752 to 1,204 s each on 16 vCPUs (AMD EPYC, Intel Xeon).", "r²SCAN+rVV10 relaxation under constant forces in VASP, 2 runs (24 atoms): 1,215 to 1,633 s each on 16 vCPUs (AMD EPYC).", "r²SCAN+rVV10 levels on a fine mesh in VASP (24 atoms): 686 s on 16 vCPUs (AMD EPYC).", "PBEsol relaxation under constant forces in VASP (24 atoms): 579 s on 16 vCPUs (AMD EPYC).", "PBEsol levels on a fine mesh in VASP, 4 runs (24 atoms): 311 to 379 s each on 16 vCPUs (AMD EPYC).", "LDA relaxation in VASP, 4 runs (24 atoms): 159 to 813 s each on 16 vCPUs (AMD EPYC).", "LDA forces on displaced atoms in VASP, 8 runs (24 atoms): 85 to 1,245 s each on 16 vCPUs (AMD EPYC, Intel Xeon).", "LDA permittivity and Born charges by perturbation theory in VASP (24 atoms): 2,533 s on 16 vCPUs (Intel Xeon).", "LDA relaxation under constant forces in VASP (24 atoms): 569 s on 16 vCPUs (AMD EPYC).", "LDA levels on a fine mesh in VASP (24 atoms): 356 s on 16 vCPUs (AMD EPYC).", "HSE06 single point in VASP, 3 runs (24 atoms): 650 to 916 s each on 32 vCPUs (AMD EPYC, Intel Xeon).", "dielectric-dependent hybrid single point in VASP (24 atoms): 689 s on 32 vCPUs (AMD EPYC).", "a search with the learned potential PET-MAD (24 atoms): 139 s on 32 vCPUs (AMD EPYC)."]}